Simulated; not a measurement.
{"formula": "LaWO4Br", "space_group": "C2/m", "property": "effective masses", "method": {"name": "r²SCAN without spin–orbit coupling or phonons, as the bare bands' conductivity masses, averaged over each edge's carriers at 300 K", "program": "The DFT code and BoltzTraP2 26.3.1", "known_error": "In our tests against HSE06 with spin–orbit coupling, r²SCAN's mean masses were 8% off for the electrons of 12 semiconductors and 13% off for the holes of nine, which were mostly too light."}, "notes": ["A carrier's mass is the harmonic mean over directions.", "The distance to the next band is the least at one k-point, among the states within 0.1 eV of the edge.", "Spin–orbit coupling on its heavy atoms can change the masses markedly.", "Values are capped at 50 mₑ. A heavier mass is only rough, and the interpolation's noise can make it far too light.", "Coordinates of k are in the reciprocal axes of the conventional cell.", "The remaining notes are on the crystal's structure and ground state.", "In a wide-gap oxide of Ti, V, Nb, Ta, Mo or W, the gap in r²SCAN is typically 0 to 15% below the measured edge of absorption, by our tests."], "structure": {"cell": {"a": 10.859, "b": 7.574, "c": 7.165, "beta": 106.24}, "sites": [["La", "4i", 0.2314, 0, 0.1297], ["W", "4i", 0.3656, 0, 0.739], ["O", "4i", 0.3002, 0, 0.4842], ["O", "4i", 0.4653, 0, 0.2027], ["O", "8j", 0.1904, 0.3168, 0.1489], ["Br", "4i", 0.0168, 0, 0.7534]], "relaxed_in": "r²SCAN", "starting_structure": "a calculated one from the Alexandria database"}, "values": {"electron_mass_mₑ": 1.8, "electron_masses_by_direction_mₑ": {"along a": 1.5, "along b": 1.8, "normal to the ab plane": 2.3}, "electron_density_of_states_mass_mₑ": 1.7, "effective_density_of_conduction_states_at_300_K_per_cm3": 5.6e+19, "conduction_bottom_at": "zone-boundary point k = (0, 0, 0.5)", "distance_to_the_next_conduction_band_eV": 0.13, "hole_mass_mₑ": 1.3, "hole_masses_by_direction_mₑ": {"along c": 0.44, "normal to the bc plane": "over 50", "along b": "over 50"}, "hole_density_of_states_mass_mₑ": 8.9, "effective_density_of_valence_states_at_300_K_per_cm3": 6.7e+20, "valence_top_at": "Γ", "distance_to_the_next_valence_band_eV": 0.44}, "ground_state": {"method": "r²SCAN", "program": "dft", "energy_above_hull_meV_per_atom": 0, "magnetic_order": "none"}, "notes_on_the_results": {"notes": ["Holes, whose edge lies at Γ: 0.44 mₑ along c, 660 normal to the bc plane and 1500 along b, with a harmonic mean of 1.31. Their density-of-states mass, with all bands and valleys, is 8.90 mₑ. At the edge's own wavevector, the next band lies 0.52 eV lower. Among the states within 0.1 eV of the edge, that vertical distance falls to about 0.44 eV."]}, "run_times": {"this_property": ["r²SCAN single point with band energies, 6 runs (14 atoms, 30 k-points): from 5 s (bands at 57 k-points) to 20 s (bands at 320 k-points) on 16 vCPUs (Intel Xeon), summing to 88 s.", "r²SCAN single point with band energies (14 atoms, 30 k-points, bands at 1 k-point): 11 s on 4 vCPUs (Intel Xeon).", "BoltzTraP2, band interpolation and Boltzmann transport (14 atoms, 4 bands, 736 irreducible k-points): 25 s on 4 vCPUs (Intel Xeon).", "Together these used 26 vCPU-minutes."]}}